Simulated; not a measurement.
{"formula": "WO2Cl2", "space_group": "Pmc2_1", "property": "point defect", "of": {"defect": "Cl vacancy"}, "method": {"name": "DD-RSH-CAM supercell at one k-point, with the atoms held where r²SCAN+rVV10 left them after a search in PBEsol, and corrected for its size", "program": "VASP 6.6.1, with our DFT code for the band gap and the permittivities, and pydefect 0.10.1 for the correction", "known_error": "Seven anion vacancies' levels were 0.2 eV from measured ones on average."}, "notes": ["Charges from +1 to −1 were calculated, in a supercell of 50 atoms whose images lie 10.9 Å apart. There, at one mean-value k-point, away from Γ, VASP relaxed five defect structures with PBEsol, and then, with r²SCAN+rVV10, the best at each charge that the defect held. A relaxation stops, often at its first step in the second functional, once it is predicted to gain under 4 meV more in the first or 8 meV in the second, and that gain is counted. One that runs out of steps may have up to 50 meV left. The size correction (after Kumagai and Oba) uses a static permittivity of 3.9 to 8.9 by axis.", "The remaining notes are on the crystal's structure and ground state.", "The gap in r²SCAN+rVV10 is typically 20 to 30% too narrow, by our tests."], "caution": "Some of these results are doubtful; see the notes after them.", "structure": {"cell": {"a": 7.978, "b": 3.865, "c": 7.623}, "sites": [["W", "2a", 0, 0.0554, 0], ["O", "2a", 0, 0.0071, 0.2308], ["O", "2a", 0, 0.4925, 0.483], ["Cl", "4c", 0.2838, 0.0165, 0.4664]], "relaxed_in": "r²SCAN+rVV10", "starting_structure": "a calculated one from the Materials Project"}, "values": {"host_band_gap_eV": 4.64, "stable_charges": [1, 0], "further_charges_may_be_stable": true, "transition_levels": [{"charges": "+1/0", "above_valence_band_eV": 3.26, "below_conduction_band_eV": 1.38}]}, "ground_state": {"method": "r²SCAN+rVV10", "program": "our DFT code", "energy_above_hull_meV_per_atom": 17, "magnetic_order": "none"}, "notes_on_the_results": {"notes": ["VASP then ran DD-RSH-CAM on three of the defect's structures and on the perfect cell, with the atoms held. Those are the states that were stable in r²SCAN or might become so, and the hybrid hasn't tested any other charge. The valence-band top is the perfect cell's highest level, moved by r²SCAN's step from its k-point to the true top, and the gap of 4.6 eV is DD-RSH-CAM's by our DFT code. These values leave out spin–orbit coupling, which narrows the ground state's gap by 0.07 eV. DD-RSH-CAM's share of exact exchange falls from 100% at short range to 28% at long range, which is the inverse of the crystal's electronic permittivity, and is half way between at 0.4 Å. Where a band edge is made of d levels whose shell isn't full, DD-RSH-CAM's gap can be far too wide: by 1 to 3 eV in the monoxides from MnO to NiO (Liu et al., 2020, J. Phys.: Condens. Matter 32, 015502). In our tests it is 0.7 eV too wide in TiO₂, whose shell is empty, and in LiCoO₂, whose cobalt has no moment, it is 6.5 eV where HSE06 gives 4.2.", "As the Fermi level rises through the gap, the defect's charge goes from +1 to 0. (+1/0) lies 3.26 eV above the valence-band top and 1.38 eV below the conduction-band bottom. No negative state was found to be stable in the gap (but no starting structure put a second electron into the first one's distortion).", "Counting from the valence-band top, the study from r²SCAN+rVV10's energies, in HSE06's gap of 3.2 eV, has (+1/0) at 2.27 eV. That puts (+1/0) 0.93 eV below HSE06's conduction-band bottom. That study's energy at a charge of 0 isn't plain r²SCAN's, whose self-interaction tends to spread a carrier. The trapped electron's energy is taken from its orbital, as calculated in the same structure without that carrier.", "At a charge of +1, its nearest W (at first 2.30 Å away) moves about 0.35 Å outwards. At a charge of 0, with one unpaired electron and 60% of the atoms' spin on one W, its nearest W (at first 2.30 Å away) moves about 0.35 Å outwards.", "At a charge of 0, DD-RSH-CAM leaves a force of 0.9 eV/Å, net of any in the perfect cell, on an atom, so that state might gain up to some tenths of an eV by relaxing. With self-interaction taken out, the study in r²SCAN traps an electron 0.93 eV from the conduction-band bottom, at a charge of 0. Methods can differ by half an eV or more on such a carrier, even on one structure.", "The remaining notes are on the crystal's structure and ground state.", "The crystal lies 17 meV per atom above another structure of this formula, one from our own calculations in space group Cc."]}, "run_times": {"this_property": ["Our DFT code, r²SCAN DFPT permittivity and Born charges with their ground state (10 atoms, 72 k-points, further k-points of its own for the field's response): 21 s on 16 vCPUs (AMD EPYC).", "Our DFT code, RPA@r²SCAN dielectric matrix at one q-point with its ground state (10 atoms, 2 k-points, 981 empty bands, 150 eV screening cutoff): 15 s on 16 vCPUs (AMD EPYC).", "Our DFT code, DD-RSH-CAM single point (10 atoms, 54 k-points): 45 s on 16 vCPUs (AMD EPYC).", "Our DFT code, DD-RSH-CAM's screened stand-in single point with band energies (10 atoms, 54 k-points, bands at 4 k-points): 2.4 min on 16 vCPUs (AMD EPYC).", "Our DFT code, r²SCAN single point, 2 runs (10 atoms): 11 s (40 k-points) and 18 s (160 k-points) on 4 vCPUs (AMD EPYC).", "Our DFT code, r²SCAN single point with band energies, 2 runs (10 atoms, 40 k-points): 12 s (bands at 20 k-points) and 24 s (bands at 69 k-points) on 4 vCPUs (AMD EPYC).", "Our DFT code, HSE06 single point with band energies (10 atoms, 54 k-points, bands at 4 k-points): 63 s on 16 vCPUs (AMD EPYC).", "Our DFT code, r²SCAN single point with band energies (10 atoms, 108 k-points, bands at 4 k-points): 10 s on 4 vCPUs (AMD EPYC).", "Our DFT code, r²SCAN DFPT Γ-point phonons, permittivity and Born charges with their ground state (10 atoms, 72 k-points, further k-points of its own for the field's response): 33 s on 16 vCPUs (AMD EPYC).", "pydefect, finite-size charge corrections, 9 runs: 1 to 3 s each on 4 vCPUs, summing to 16 s.", "Its runs, timed or not, include those on the perfect crystal, and the semilocal search for the defect's structures."]}}